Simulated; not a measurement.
{"formula": "MnSb4Se7", "space_group": "C2/m", "property": "magnetic ground state among collinear orders", "method": {"name": "r²SCAN+rVV10", "program": "dft", "known_error": "On insulators without a U in our tests, it told rightly whether a magnet has a net moment or is an antiferromagnet in 124 of 135, missed measured ordered moments by 0.4 μB on average, and gave an order to 9 of 22 that really have none. Its competing phases and elements may have used one too. Put on one zero, their energies agreed within 0.13 meV per atom in nine of ten, but about one magnetic run in fifty ended in another state."}, "notes": ["The moments are spins alone, and a site's is that within a sphere whose radius is about 0.4 of its atom's shortest bond.", "The values with spin–orbit coupling rest on a further run, with no atom moved and the spins started along c. All the others leave it out.", "Without a U, the gap in r²SCAN+rVV10 of a compound with moments on an open d shell can be several times too narrow.", "With spin–orbit coupling a gap in r²SCAN+rVV10 is usually too narrow, so it needn't be nearer the real one than the gap without."], "caution": "Some of these results are doubtful; see the notes after them.", "structure": {"cell": {"a": 13.26, "b": 4.017, "c": 12.392, "beta": 105.37}, "sites": [["Mn", "2a", 0, 0, 0], ["Sb", "4i", 0.1244, 0, 0.4365], ["Sb", "4i", 0.3277, 0, 0.1554], ["Se", "2d", 0, 0.5, 0.5], ["Se", "4i", 0.0261, 0, 0.8007], ["Se", "4i", 0.2599, 0, 0.6414], ["Se", "4i", 0.3504, 0, 0.9508]], "relaxed_in": "r²SCAN+rVV10", "starting_structure": "a calculated one, made by putting other elements into a structure from the Materials Project or the Crystallography Open Database and relaxing it with the learned potential PET-OMat"}, "values": {"magnetic_order": "antiferromagnetic", "kind_of_order_is_decided_in_this_method": true, "net_moment_μB_per_formula_unit": 0.0, "site_moments_μB": {"Mn": [4.31, -4.31]}, "with_spin_orbit": {"sizes_of_spin_moments_μB": {"Mn": 4.31}}, "without_it_on_the_same_k_points": {"sizes_of_spin_moments_μB": {"Mn": 4.31}}, "list_of_orders": [{"order": "the ground state's order (spins opposed in none of the Mn–Mn pairs at 4.02 Å, all at 6.93 Å and all at 12.41 Å)", "energy_meV_per_magnetic_atom": -21}, {"order": "spins opposed in none of the Mn–Mn pairs at 4.02 Å, all at 6.93 Å and none at 12.41 Å", "energy_meV_per_magnetic_atom": -17.0}, {"order": "spins opposed in all of the Mn–Mn pairs at 4.02 Å, half at 6.93 Å and all at 12.41 Å", "energy_meV_per_magnetic_atom": -15.3}, {"order": "spins opposed in all of the Mn–Mn pairs at 4.02 Å, half at 6.93 Å and none at 12.41 Å", "energy_meV_per_magnetic_atom": -13.4}, {"order": "parallel spins", "energy_meV_per_magnetic_atom": 0}]}, "ground_state": {"method": "r²SCAN+rVV10", "program": "dft", "energy_above_hull_meV_per_atom": 14}, "notes_on_the_results": {"notes": ["By their coarse meshes of k-points, the list's energies can be several meV off.", "Spins are parallel out to 4.02 Å, and opposed in all of the Mn–Mn pairs at 6.93 Å and in none at 8.03 Å.", "This is the lowest state found from six collinear starts. The list's distances and energies, per Mn, are from rougher runs with fewer k-points, on the structure relaxed from parallel spins. With the two compared states relaxed and with the full k-points, this state lies 18.1 meV per Mn below parallel spins. The list leaves out further states, from −0.6 up.", "By our own fit to the orders' energies, the Mn–Mn pairs at 4.02 Å favour opposed spins, yet this order has them parallel. So a non-collinear order, which this search leaves out, may be lower.", "The ground state's band edges weren't searched for again with spin–orbit coupling, so its gap with that may be too wide."]}}